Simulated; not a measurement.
{"formula": "SrNbGe3", "space_group": "P6_3/mmc", "property": "Bader charges", "method": {"name": "r²SCAN, with Bader's analysis of the density", "program": "our DFT code", "known_error": "In our tests on over 100 crystals, our DFT code's and VASP's mean charges of an element differed by 0.01 e in the median, and by about 0.3 e at most, in perchlorates, where our DFT code's match a calculation with all the electrons."}, "notes": ["A Bader charge is not an oxidation state: in a salt it's usually smaller, and in an alloy it also counts how the atoms share the space.", "Our own script averages the atoms' charges, and gives any maximum of the density on a bond between two like atoms of a non-metal or metalloid to those atoms.", "Electrons between the atoms, as in an electride, count as an atom's unless the density has a maximum there."], "structure": {"cell": {"a": 6.391, "c": 6.003}, "sites": [["Sr", "2c", "1/3", "2/3", 0.25], ["Nb", "2a", 0, 0, 0], ["Ge", "6h", 0.8005, 0.601, 0.25]], "relaxed_in": "r²SCAN", "starting_structure": "a calculated one from the Alexandria database"}, "values": {"mean_charges_e": {"Sr": 1.37, "Nb": 0.89, "Ge": -0.75}, "mean_basin_volumes_Å3": {"Sr": 18.0, "Nb": 16.5, "Ge": 23.9}}, "ground_state": {"method": "r²SCAN", "program": "our DFT code", "energy_above_hull_meV_per_atom": 43, "magnetic_order": "none"}, "run_times": {"this_property": ["Our DFT code, r²SCAN single point with Bader charges (10 atoms, 8×8×8 k-mesh): 28 s on 4 vCPUs (AMD EPYC)."]}}